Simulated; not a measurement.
{"formula": "Ca3Ag8In", "space_group": "R3m", "property": "relaxed structure and formation energy", "method": {"name": "r²SCAN", "program": "dft", "known_error": "On alloys and other crystals with few anions or none in our tests, it missed measured formation enthalpies by 0.05 eV per atom and volumes by 1.5% on average. Its competing phases and elements may have used any of our builds. Put on one zero, their energies agreed within 0.13 meV per atom in nine of ten, but about one magnetic run in fifty ended in another state."}, "notes": ["A learned potential took the relaxation's first steps, and DFT finished it. No distortion of lower symmetry was looked for, except any that an order of spins or orbitals brings, so the crystal may be unstable against one.", "The hull is built from a list of measured and predicted phases of these elements, in the same method. Most of those were relaxed by a learned potential and then loosely by DFT, which in a few left the potential's cell as it was.", "In our tests the cohesive energies of 22 transition metals missed by 0.4 eV per atom on average, and a compound carries its elements' errors in proportion.", "The states at the Fermi level are averaged over about 0.1 eV.", "A label such as Ca1 counts that element's sites, in the structure's order.", "The formation energy is relative to fcc Ca, fcc Ag and tetragonal In.", "Our list of phases has no other structure of this formula, so none was compared."], "values": {"formation_energy_eV_per_atom": -0.24, "energy_above_hull_meV_per_atom": 38, "cohesive_energy_eV_per_atom": 2.87, "band_gap_eV": 0.0, "states_at_fermi_level_per_eV_per_atom": 0.4, "unenhanced_sommerfeld_coefficient_mJ_per_K2_per_mol_of_atoms": 0.95, "density_g_per_cm3": 7.15, "volume_Å3_per_atom": 21.26, "magnetic_order": "none", "dimensions_of_bonding": 3, "is_polar": true, "nearest_neighbours_Å": {"Ag–Ag": 2.79, "Ca–Ag": 3.19, "Ag–In": 3.24}, "neighbours": {"Ca1": "12 Ag (3 at 3.19, 3 at 3.27 and 6 at 3.41 Å), 3 In at 3.36 Å and 1 Ca at 3.62 Å", "Ca2": "12 Ag (6 at 3.28, 3 at 3.31 and 3 at 3.38 Å) and 4 Ca (3 at 3.56 and 1 at 3.62 Å)", "Ca3": "12 Ag (6 at 3.19, 3 at 3.35 and 3 at 3.55 Å), 1 In at 3.36 Å and 3 Ca at 3.56 Å", "Ag1": "6 Ag at 2.84 Å, 3 Ca at 3.27 Å and 3 In at 3.28 Å [icosahedron]", "Ag2": "6 Ag at 2.84 Å and 6 Ca (3 at 3.31 and 3 at 3.35 Å) [icosahedron]", "Ag3": "6 Ag (4 at 2.81 and 2 at 2.84 Å), 1 In at 3.24 Å and 5 Ca (2 at 3.28, 2 at 3.41 and 1 at 3.55 Å) [icosahedron]", "Ag4": "6 Ag (2 at 2.79, 2 at 2.83 and 2 at 2.84 Å), 4 Ca (3 at 3.19 and 1 at 3.38 Å) and 2 In at 3.37 Å [icosahedron]", "In": "12 Ag (3 at 3.24, 3 at 3.28 and 6 at 3.37 Å) and 4 Ca at 3.36 Å"}, "lowest_mixture_of_other_formulas": [{"formula": "Ca2Ag7", "space_group": "Cmcm", "share_of_atoms": 0.75, "formation_energy_eV_per_atom": -0.218, "structure_is_from": "the Materials Project"}, {"formula": "CaAgIn", "space_group": "Pnma", "share_of_atoms": 0.25, "formation_energy_eV_per_atom": -0.455, "structure_is_by_analogy": true}], "energy_above_that_mixture_meV_per_atom": 38}, "structure": {"cell": {"a": 5.622, "c": 27.959}, "sites": [["Ca", "3a", 0, 0, 0], ["Ca", "3a", 0, 0, 0.1294], ["Ca", "3a", 0, 0, 0.5152], ["Ag", "3a", 0, 0, 0.3189], ["Ag", "3a", 0, 0, 0.8191], ["Ag", "9b", 0.1664, 0.8336, 0.4024], ["Ag", "9b", 0.1678, 0.8322, 0.9021], ["In", "3a", 0, 0, 0.6353]], "relaxed_in": "r²SCAN", "before_relaxation": {"source": "a calculated one from the Alexandria database", "space_group": "R3m", "cell": {"a": 5.68, "c": 28.239}, "sites": [["Ca", "3a", 0, 0, 0], ["Ca", "3a", 0, 0, 0.129], ["Ca", "3a", 0, 0, 0.5151], ["Ag", "3a", 0, 0, 0.319], ["Ag", "3a", 0, 0, 0.8191], ["Ag", "9b", 0.1664, 0.8336, 0.4023], ["Ag", "9b", 0.1678, 0.8322, 0.9021], ["In", "3a", 0, 0, 0.6354]]}}, "notes_on_the_results": {"notes": ["No lower state came from starting with parallel or opposed spins."]}, "run_times": {"relaxation_and_ground_state": ["The learned potential PET-MAD, first guess at the structure, which DFT may not use (12 atoms): 17 s on 4 vCPUs (AMD EPYC).", "r²SCAN single point, 10 runs (12 atoms): from 18 s (196 k-points, light settings) to 66 s (196 k-points, spin-polarised, light settings) on 4 vCPUs (Intel Xeon), summing to 7.6 min.", "r²SCAN single point, 2 runs (24 atoms, spin-polarised, light settings): 17 s (98 k-points) and 35 s (100 k-points) on 16 vCPUs (AMD EPYC).", "r²SCAN relaxation, 2 runs (12 atoms): 9 s (196 k-points, 5 steps) and 19 s (392 k-points, 4 steps) on 16 vCPUs (AMD EPYC).", "r²SCAN single point with band energies (12 atoms, 196 k-points, bands at 98 k-points): 35 s on 16 vCPUs (Intel Xeon).", "Together these used 62 vCPU-minutes."]}}